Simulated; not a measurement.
{"material": "amorphous SiO₂/largely crystalline HfO₂ with an oxide layer of 75% Pr and 25% Sc", "family": "dipole layers between amorphous silica and largely crystalline hafnia", "design": {"dopant": "Pr", "codopant": "Sc", "share": 25}, "added_cations_1e14_per_cm2": {"Pr": 5.44, "Sc": 1.81}, "method": "Learned potentials made this structure. NEP89 quenched the two films, and PET-MAD relaxed them, and then, with every mass set to 25 u, melted the middle of the stack at 5000 K, held it at 3200 K for 4.5 ps, cooled it to 1400 K in 9 ps and then to 100 K, and relaxed it. r²SCAN in our DFT code at 500 eV (PAW, Γ point, dipole correction) then relaxed it for up to 12 steps, towards 0.12 eV/Å. Atoms tagged 0 stayed where the potentials put them, and those tagged 2 moved as one body. The undoped stacks' and crystalline oxides' values were calculated beforehand in our DFT code, with the same PAW files. A threshold shift is the vacuum step of a blank, which is the same stack with a layer of HfO₂, less this stack's. The learned potential is poor for open 4f shells, so it melted La in place of Pr, and only the DFT relaxation tells the two apart. There Pr is trivalent, with its 4f electrons held in the core, so their levels are left out of the gap.", "check_against_measurements": {"summary": "This method missed its check against measured shifts twice. At first, against the stack with no layer, only three of La, Al, Y, Mg and Sc had the right sign, where four were asked. The blank was brought in after that, and Ti, Ta, Sr and three lanthanides were tried, the last with Y standing in for them in the melt. Differences between layers were then 0.32 V off (root mean square), where 0.25 was allowed and predicting no change gives 0.44. Against the blank, ten of the 11 shifts were too negative, and two of the three measured as positive weren't reproduced. The most negative shift was about twice the largest reported for it, and for the four new elements with negative measured shifts, differences were no better than predicting none. So the check supports a large change's direction, and not its size. Most measured doses are unknown, and two values are inferred from abstracts. The other elements, and the gap, thickness and energy, are unchecked.", "properties": {"threshold shift": {"bar": "missed, with differences between layers 0.32 V off, where 0.25 was allowed and predicting no change gives 0.44, and two of three measured positive shifts not reproduced", "least_change_taken_as_resolved": "0.75 V"}}}, "limits": "There is no silicon channel, gate metal or fixed charge, and the layer was put at the interface by hand. The potentials have no explicit long-range electrostatics. PET-MAD's energies favour large dipoles more than r²SCAN's do, so it probably exaggerates differences between layers. The slab's free faces can set its gap. The melt's height is fixed by an assumed volume for each oxide, which the added thickness mostly repeats.", "caution": "Some of these results are doubtful; see the notes after them.", "zero_of_the_shifts": "The blank only adds HfO₂ to HfO₂, which should shift nothing, yet its vacuum step lies 0.26 ± 0.05 V from that of the stack with no layer, for an unknown cause. So the zero of these shifts is unsure by about that much, and those from the blank were mostly more negative than the measured ones.", "cells": 128, "threshold_shift_V": {"mean": -0.651, "standard_error": 0.072}, "added_thickness_angstrom": {"mean": 2.614, "standard_error": 0.022}, "slab_gap_r2SCAN_plus_HSE06_opening_eV": {"mean": 4.914, "standard_error": 0.047}, "energy_per_cation_from_crystalline_oxide_eV": {"mean": -0.322, "standard_error": 0.03}, "single_cells_shifts_V": [-0.82, -0.17, -1.68, -1.66, -0.71, 1.56, -0.16, -0.05, -1.55, -0.8, 0.24, -1.17, -1.39, -0.9, -0.51, -0.23, -1.34, -1.27, -0.5, 0.94, -2.12, 0.92, -0.43, -1.12, 0.16, -0.48, -0.53, -0.44, 0.11, -1.27, -0.42, -1.49, -1.51, -0.6, -1.54, -0.29, -1.46, 0.03, -0.22, -1.78, 0.13, -0.3, -0.64, -0.3, -0.14, -0.5, -0.21, 1.78, -0.62, -1.75, -1.54, 0.6, 0.63, 0.05, 0.49, -1.21, -0.82, -1.42, -0.47, -0.86, -0.43, 0.5, -0.03, -1.21, -0.89, -0.64, -0.03, -0.75, -0.84, -0.56, -0.54, 0.12, -1.6, -1.4, -1.36, -1.05, -0.01, -0.88, -0.45, -0.81, -1.15, -0.97, -1.16, -0.32, -0.57, -0.57, -0.24, 0.8, -0.6, -1.42, -1.41, -0.27, -0.42, 0.84, -2.49, -0.31, -0.54, -0.4, -0.61, -1.87, -2.61, -2.76, 0.38, -0.54, -1.03, 0.52, -1.6, 0.23, -1.74, -2.47, 0.17, -1.31, -0.71, 0.17, 0.19, -0.57, -0.19, -1.99, -0.0, -1.02, -1.04, 0.36, 0.04, -1.34, -1.89, -1.51, -0.75, -0.06], "report": "Means over 128 cells, each ± its standard error. Learned potentials melted, quenched and relaxed them, and r²SCAN relaxed their middles further.\nThreshold shift from the blank: −0.65 ± 0.07 V. Single cells scatter by 0.82 V, with quartiles of −1.27, −0.57 and −0.16 V.\nThat is a dipole of −0.24 ± 0.03 D for each added cation, counted positive where the hafnia's side is positive.\nFrom the stack with no layer, the shift would be −0.39 ± 0.08 V. The check against measurements didn't settle which zero is better.\nFormal ionic charges on the same atoms, with no electronic screening, would give −1.31 ± 0.36 V from the blank.\nIn 4 of the cells, HSE06 at fixed atoms moves the shift by −0.04 ± 0.04 V. That isn't included.\nNo measured shift was compared for Pr.\nMeasured with Sc alone, in other stacks: −0.05 V for a whole film of its oxide, with fixed charge taken out (Adachi et al., ECS Transactions 11(4), 157, 2007).\nPr: effective coordination number 5.5, with Pr–O bonds of 2.42 Å. Of its oxygens, 46% also bind Si and 56% Hf. Its depths have a standard deviation of 1.9 Å.\nSc: effective coordination number 4.8, with Sc–O bonds of 2.07 Å. Of its oxygens, 37% also bind Si and 57% Hf. Its depths have a standard deviation of 2.2 Å.\nAgainst the stack with no layer, Si–O–Si bridges change by −2.4 ± 0.2 a cell, and oxygens on just one Si by +4.9 ± 0.4. Against the blank, whose HfO₂ itself opens about two bridges, they change by −0.3 ± 0.2 and +0.8 ± 0.4.\nThickness added to the stack with no layer: +2.61 ± 0.02 Å. The melt was held 2.75 Å taller, by an assumed 38.0 Å³ for each added cation with its oxygen, so this thickness mostly repeats an input.\nGap of the whole slab: 4.91 ± 0.05 eV, against 5.09 in the blank. It is r²SCAN's mean of 3.93 eV, plus the 0.98 eV that HSE06 adds in 4 of the cells.\nIn r²SCAN the highest filled state lies 95% on O, with 29% in the two unmelted outer layers. In r²SCAN the lowest empty state lies 46% on O, 32% on Hf, 11% on Pr, 6% on Sc, 6% on Si, with 50% in the two unmelted outer layers. A state's shares are as our DFT code divides it among the atoms, and another division would give other shares.\nEnergy to take in a cation from Pr₂O₃ (space group 206, relaxed in r²SCAN in VASP) and Sc₂O₃ (space group 206, relaxed in r²SCAN in VASP): −0.32 ± 0.03 eV. It includes what the fast quench leaves in the glass.\nThe learned potential is poor for open 4f shells, so it melted La in place of Pr, and only the DFT relaxation tells the two apart. There Pr is trivalent, with its 4f electrons held in the core, so their levels are left out of the gap.\nr²SCAN's root mean square force on the melted atoms was 0.23 eV/Å before it relaxed them. The largest force left in a cell has a median of 0.10 eV/Å, and is at most 3.04.", "notes_on_the_results": {"known_limit": "Where our DFT code holds a lanthanide's 4f shell in the core, it uses pslibrary's PAW files with an added f projector. That projector was set by agreement with VASP, so a repeat in VASP isn't wholly independent. "}, "run_times": ["melt and quench of 2 cells with the learned potential PET-MAD, 64 runs (164 atoms): 2,229 to 6,141 s each on 4 vCPUs (AMD EPYC, Intel Xeon).", "r²SCAN relaxation in our DFT code, 128 runs (164 atoms): 141 to 1,591 s each on 16 vCPUs (AMD EPYC, Intel Xeon).", "HSE06 single point in our DFT code, 4 runs (164 atoms): 401 to 1,098 s each on 16 vCPUs (AMD EPYC, Intel Xeon)."]}